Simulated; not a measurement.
{"material": "amorphous Ta₀.₆Mg₀.₄O₁.₉ on GaN", "family": "amorphous insulators on GaN and silicon carbide", "design": {"channel": "GaN", "host": "Ta", "guest": "Mg", "share": 0.4, "nitrogen": 0}, "what": "one cell of amorphous Ta₀.₆Mg₀.₄O₁.₉", "formula": "Mg15Ta22O70", "method": "Quenched from the melt with the learned potential PET-MAD, which also gave the vibrations, and relaxed with its cell in r²SCAN (our DFT code). The gap with vibrations is from one snapshot, so its difference from the gap at rest is noisy. A gap is at Γ. It passes over one filled level for every 20 anions, and up to as many empty ones that are spread over fewer than ten atoms. The optical permittivity is from r²SCAN in VASP.", "check_against_measurements": {"summary": "Barriers for holes were compared with 18 photoemission values from three groups, mostly of simple oxides on GaN. A change of insulator within one group's values was 0.63 eV off, against 1.03 eV for predicting no change, but among the metal oxides alone it was hardly better than predicting no change. Barriers for electrons failed the same check (1.6 eV off, no better than no change), and oxynitrides, the interface's own dipole and the other properties are unchecked.", "properties": {"barrier for holes": {"bar": "missed, with an error in a change of 0.63 eV, where 0.5 was allowed and predicting no change gives 1.03", "least_change_taken_as_resolved": "0.65 eV"}}, "failed": {"barrier for electrons": "an error in a change of 1.63 eV, against a bar of 0.50 and 1.60 for predicting no change"}}, "known_limit": "Against 12 measured cases on GaN and SiC, ten of this method's conduction edges were within about 0.8 eV, as often high as low. MgO's was about 3 eV too low, and that of an oxide of Al and Ti 1.5 eV too high. So a change in the barrier for electrons between insulators was no better than predicting none.", "caveats": ["By our own rule, a cell is partly crystallised if its cations' strongest Bragg peak is over half a perfect crystal's. Glassy ones have 0.15 to 0.4 of it, and some lie between.", "The hybrid's gaps of these glasses can miss those of real films by about 2 eV either way. Silica's is 9.9 eV against a measured 8.9 (Afanas'ev and Stesmans, 2000), and MgO's barriers on GaN are 2.3 eV for holes and 0.1 for electrons, against a measured 1.2 and 2.8 (Supardan and colleagues, 2019)."], "quench_ps": 14.7, "partly_crystallised": false, "density_g_cm3": 6.472, "optical_permittivity_zz": 3.777, "gap_ev": {"r2scan": 4.122, "hse06": 5.198, "dielectric_dependent_pbe0": 6.107, "dielectric_dependent_pbe0_with_vibrations": 6.171}, "cations": {"Mg": {"anions_around": 4.867, "median_bond_angstrom": 2.049}, "Ta": {"anions_around": 5.773, "median_bond_angstrom": 1.964}}, "largest_force_left_ev_angstrom": 0.043, "structure_from_learned_potential": {"lattice_angstrom": [[11.24, 0.0, 0.0], [0.0, 11.24, 0.0], [0.0, 0.0, 11.24]], "sites_fractional": [["Ta", 0.2195, 0.751, 0.8889], ["Mg", 0.5432, 0.0767, 0.4408], ["Ta", 0.8984, 0.0581, 0.7964], ["O", 0.0111, 0.3539, 0.3088], ["Mg", 0.894, 0.7151, 0.6307], ["O", 0.7453, 0.0288, 0.8898], ["Mg", 0.4867, 0.1062, 0.0735], ["O", 0.2858, 0.8003, 0.0329], ["O", 0.9748, 0.725, 0.2132], ["O", 0.1846, 0.8868, 0.8106], ["O", 0.7398, 0.3622, 0.6102], ["Ta", 0.6602, 0.8431, 0.1433], ["O", 0.6025, 0.8558, 0.7273], ["O", 0.5945, 0.7389, 0.0279], ["O", 0.2481, 0.086, 0.9677], ["O", 0.5646, 0.2044, 0.3156], ["O", 0.7728, 0.7674, 0.5079], ["O", 0.0223, 0.4423, 0.0826], ["Mg", 0.6481, 0.3101, 0.9118], ["Ta", 0.8978, 0.3883, 0.7136], ["Mg", 0.397, 0.5403, 0.5196], ["Mg", 0.4494, 0.8473, 0.9879], ["O", 0.6294, 0.6143, 0.7904], ["O", 0.0706, 0.7383, 0.9847], ["Ta", 0.9074, 0.7782, 0.9523], ["O", 0.3941, 0.7425, 0.8391], ["O", 0.0203, 0.7383, 0.4722], ["Mg", 0.724, 0.1888, 0.6176], ["Ta", 0.0646, 0.267, 0.4437], ["O", 0.3868, 0.5634, 0.1234], ["O", 0.5754, 0.89, 0.435], ["Ta", 0.6086, 0.0387, 0.7806], ["O", 0.7769, 0.4119, 0.1226], ["O", 0.5238, 0.9366, 0.1218], ["O", 0.3057, 0.0725, 0.6964], ["O", 0.1792, 0.5106, 0.2555], ["Ta", 0.6875, 0.297, 0.2045], ["O", 0.2097, 0.8625, 0.5825], ["Ta", 0.4227, 0.4109, 0.0336], ["Ta", 0.5215, 0.7138, 0.7305], ["O", 0.9495, 0.3509, 0.5302], ["O", 0.4015, 0.2034, 0.4699], ["O", 0.8183, 0.3919, 0.8622], ["O", 0.3118, 0.2909, 0.7448], ["Ta", 0.8325, 0.0664, 0.3324], ["Ta", 0.4027, 0.2733, 0.2947], ["O", 0.9711, 0.9476, 0.923], ["O", 0.7483, 0.349, 0.3604], ["O", 0.7961, 0.8756, 0.0495], ["O", 0.2914, 0.4478, 0.9246], ["Ta", 0.2331, 0.4542, 0.7699], ["O", 0.8346, 0.6407, 0.0199], ["O", 0.521, 0.3635, 0.1831], ["O", 0.8864, 0.2121, 0.7148], ["O", 0.3035, 0.344, 0.155], ["O", 0.6206, 0.2049, 0.7801], ["O", 0.9819, 0.9515, 0.6704], ["O", 0.1747, 0.6149, 0.7992], ["O", 0.4839, 0.0139, 0.8945], ["O", 0.7311, 0.0904, 0.4599], ["Mg", 0.9086, 0.332, 0.0073], ["O", 0.1875, 0.9345, 0.3569], ["O", 0.4413, 0.254, 0.9727], ["Mg", 0.2039, 0.0699, 0.2472], ["Ta", 0.6001, 0.7251, 0.4219], ["Ta", 0.7868, 0.4613, 0.4764], ["O", 0.8754, 0.7552, 0.7972], ["O", 0.3852, 0.4455, 0.3691], ["O", 0.7226, 0.9925, 0.2199], ["O", 0.0982, 0.9794, 0.1273], ["O", 0.6542, 0.1987, 0.062], ["O", 0.3712, 0.1278, 0.2145], ["Mg", 0.6757, 0.5934, 0.9586], ["Ta", 0.3251, 0.592, 0.275], ["Ta", 0.1283, 0.3625, 0.1863], ["Ta", 0.1442, 0.9912, 0.6764], ["O", 0.3556, 0.5168, 0.681], ["O", 0.4995, 0.6862, 0.5659], ["O", 0.1939, 0.3435, 0.5476], ["O", 0.2826, 0.6524, 0.4551], ["O", 0.0801, 0.1008, 0.8044], ["O", 0.0621, 0.4048, 0.756], ["O", 0.897, 0.9125, 0.3501], ["O", 0.7713, 0.021, 0.6829], ["O", 0.1442, 0.1254, 0.5525], ["Ta", 0.1822, 0.7896, 0.4324], ["Mg", 0.7866, 0.075, 0.056], ["Mg", 0.3569, 0.1507, 0.8547], ["Ta", 0.8918, 0.7424, 0.3538], ["O", 0.0939, 0.2165, 0.0992], ["O", 0.7151, 0.7452, 0.2786], ["O", 0.6535, 0.5574, 0.4626], ["O", 0.8703, 0.5684, 0.3574], ["O", 0.8295, 0.1854, 0.2073], ["O", 0.5632, 0.0592, 0.616], ["Mg", 0.9011, 0.5485, 0.1614], ["Mg", 0.6974, 0.926, 0.5616], ["O", 0.5682, 0.4573, 0.9657], ["O", 0.4816, 0.6793, 0.3194], ["Mg", 0.1334, 0.8086, 0.143], ["O", 0.2314, 0.7353, 0.2637], ["Ta", 0.0887, 0.0807, 0.9935], ["Ta", 0.2895, 0.2119, 0.5951], ["O", 0.9187, 0.1616, 0.9575], ["O", 0.2053, 0.2421, 0.3279], ["O", 0.9787, 0.1309, 0.3943], ["O", 0.8745, 0.5403, 0.626]]}, "structure_after_r2scan": {"lattice_angstrom": [[11.005, -0.127, 0.141], [-0.127, 11.103, -0.005], [0.141, -0.005, 11.479]], "sites_fractional": [["Ta", 0.2089, 0.749, 0.8857], ["Mg", 0.5417, 0.0759, 0.4455], ["Ta", 0.9002, 0.0548, 0.7962], ["O", 0.0113, 0.3589, 0.3079], ["Mg", 0.7893, 0.6872, 0.6743], ["O", 0.7433, 0.0217, 0.8898], ["Mg", 0.4747, 0.1002, 0.0697], ["O", 0.279, 0.7872, 0.0271], ["O", 0.9787, 0.7026, 0.2085], ["O", 0.1868, 0.8901, 0.8074], ["O", 0.7417, 0.3487, 0.6068], ["Ta", 0.6264, 0.8223, 0.1621], ["O", 0.5792, 0.8461, 0.7156], ["O", 0.5908, 0.7341, 0.0256], ["O", 0.2523, 0.0927, 0.9708], ["O", 0.5683, 0.2048, 0.3182], ["O", 0.7589, 0.7628, 0.5145], ["O", 0.0307, 0.4355, 0.0732], ["Mg", 0.6327, 0.2991, 0.9155], ["Ta", 0.8978, 0.3868, 0.7128], ["Mg", 0.3689, 0.53, 0.5218], ["Mg", 0.4469, 0.8386, 0.9804], ["O", 0.6381, 0.6177, 0.7697], ["O", 0.0562, 0.738, 0.9783], ["Ta", 0.8878, 0.7865, 0.9619], ["O", 0.3887, 0.7394, 0.8391], ["O", 0.0484, 0.7579, 0.445], ["Mg", 0.7203, 0.1767, 0.622], ["Ta", 0.0593, 0.2596, 0.4351], ["O", 0.4, 0.5669, 0.1208], ["O", 0.565, 0.8842, 0.4432], ["Ta", 0.6044, 0.0239, 0.7803], ["O", 0.7873, 0.4032, 0.1213], ["O", 0.5077, 0.9292, 0.12], ["O", 0.3136, 0.0896, 0.6959], ["O", 0.1846, 0.5247, 0.2428], ["Ta", 0.6891, 0.2884, 0.2017], ["O", 0.2268, 0.8821, 0.5787], ["Ta", 0.419, 0.4161, 0.0297], ["Ta", 0.5009, 0.6903, 0.7197], ["O", 0.9643, 0.3493, 0.5378], ["O", 0.4099, 0.2178, 0.4729], ["O", 0.8138, 0.3917, 0.858], ["O", 0.3329, 0.3014, 0.7539], ["Ta", 0.8184, 0.0479, 0.329], ["Ta", 0.4075, 0.2797, 0.295], ["O", 0.968, 0.9502, 0.9281], ["O", 0.759, 0.3431, 0.3538], ["O", 0.7834, 0.8727, 0.0733], ["O", 0.2927, 0.4508, 0.9211], ["Ta", 0.2387, 0.4555, 0.7629], ["O", 0.8285, 0.6334, 0.0144], ["O", 0.5275, 0.3624, 0.1792], ["O", 0.8825, 0.2071, 0.7214], ["O", 0.305, 0.347, 0.155], ["O", 0.6124, 0.1932, 0.7851], ["O", 0.9889, 0.9648, 0.6696], ["O", 0.1722, 0.6129, 0.7931], ["O", 0.478, 0.0049, 0.8972], ["O", 0.7321, 0.0812, 0.4654], ["Mg", 0.9046, 0.3369, 0.995], ["O", 0.2107, 0.9634, 0.3571], ["O", 0.4475, 0.2546, 0.9752], ["Mg", 0.1986, 0.0789, 0.2328], ["Ta", 0.6064, 0.7235, 0.4216], ["Ta", 0.7843, 0.4511, 0.4745], ["O", 0.8381, 0.7726, 0.8138], ["O", 0.3907, 0.4605, 0.3584], ["O", 0.6906, 0.9688, 0.251], ["O", 0.0979, 0.969, 0.1217], ["O", 0.6526, 0.189, 0.0642], ["O", 0.3712, 0.137, 0.2141], ["Mg", 0.6721, 0.5985, 0.9417], ["Ta", 0.3333, 0.6053, 0.2689], ["Ta", 0.1287, 0.3675, 0.1852], ["Ta", 0.1555, 0.9978, 0.6819], ["O", 0.3777, 0.5478, 0.6963], ["O", 0.5017, 0.675, 0.5543], ["O", 0.2436, 0.3959, 0.5818], ["O", 0.3051, 0.6677, 0.4399], ["O", 0.0856, 0.1037, 0.8121], ["O", 0.066, 0.3997, 0.7596], ["O", 0.9049, 0.9068, 0.3385], ["O", 0.7698, 0.0081, 0.6867], ["O", 0.147, 0.1582, 0.564], ["Ta", 0.2072, 0.8148, 0.4246], ["Mg", 0.7835, 0.0645, 0.0516], ["Mg", 0.3658, 0.1561, 0.854], ["Ta", 0.9051, 0.7326, 0.3516], ["O", 0.1029, 0.2037, 0.1245], ["O", 0.7353, 0.7323, 0.2874], ["O", 0.6512, 0.5446, 0.4519], ["O", 0.8911, 0.5656, 0.3927], ["O", 0.8232, 0.1625, 0.2044], ["O", 0.5627, 0.0589, 0.6183], ["Mg", 0.9044, 0.5475, 0.1406], ["Mg", 0.686, 0.9228, 0.5652], ["O", 0.5683, 0.4594, 0.9574], ["O", 0.5128, 0.7151, 0.2771], ["Mg", 0.132, 0.7961, 0.1362], ["O", 0.2453, 0.7548, 0.2583], ["Ta", 0.0884, 0.0807, 0.9979], ["Ta", 0.3003, 0.2331, 0.6], ["O", 0.9242, 0.1648, 0.9643], ["O", 0.2149, 0.2594, 0.3432], ["O", 0.9754, 0.1281, 0.3879], ["O", 0.8634, 0.5357, 0.6366]]}, "run_times": ["r²SCAN and HSE06 on the channel's crystal in our DFT code (4 atoms): 11 s on 16 vCPUs (Intel Xeon).", "melt, quench and vibrations of the glass with PET-MAD, 6 runs (107 atoms): 2,184 to 2,443 s each on 4 vCPUs (AMD EPYC).", "r²SCAN relaxation of the glass in our DFT code, 6 runs (107 atoms): 145 to 549 s each on 16 vCPUs (AMD EPYC, Intel Xeon).", "levels of the glass in our DFT code, once with HSE06 and twice with dielectric-dependent PBE0, 6 runs (107 atoms): 219 to 254 s each on 16 vCPUs (AMD EPYC).", "melt and quench of the insulator on the channel with PET-MAD, 10 runs (293 atoms): 754 to 2,366 s each on 16 vCPUs (AMD EPYC, Intel Xeon).", "r²SCAN relaxation of the stack in our DFT code, 10 runs (383 atoms): 491 to 1,265 s each on 16 vCPUs (AMD EPYC, Intel Xeon)."]}